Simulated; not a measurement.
{"formula": "MoO3", "space_group": "P2_1/c", "property": "electronic permittivity and Born charges", "method": {"name": "HSE06 perturbation theory, with the ions held, on the structure from r²SCAN", "program": "dft", "known_error": "In our tests of HSE06 on 19 crystals without moments, the electronic permittivity was typically 2% from the measured one, and at worst 35% too low."}, "notes": ["Those differ slightly, which adds to the error of any difference between the runs, and can by itself fail a check.", "The indices and the reflectance, at normal incidence, hold well below the gap and above the vibrations, and the polarisability is by Clausius and Mossotti's relation. A single permittivity is a mean over directions, and the single index and the reflectance follow from the mean electronic permittivity. The principal indices are listed lowest first, and the birefringence is their spread.", "Tensors have x along a and y in the plane of a and b, and a Born tensor is that of the atom at its site's listed position, with a row for each direction of the field. An element's sites are numbered in the structure's order.", "The structure's stability wasn't tested in HSE06.", "The remaining notes are on the crystal's structure and ground state.", "A crystal with this formula and space group has been made, but this one began from another, predicted structure, and needn't have the same arrangement of atoms.", "The gap in r²SCAN is typically 20 to 30% too narrow, by our tests."], "caution": "Some of these results are doubtful; see the notes after them.", "structure": {"cell": {"a": 5.53, "b": 5.484, "c": 7.183, "beta": 91.26}, "sites": [["Mo", "4e", 0.2437, 0.1665, 0.2411], ["O", "4e", 0.0238, 0.505, 0.2846], ["O", "4e", 0.2537, 0.1884, 0.5033], ["O", "4e", 0.4597, 0.5574, 0.7151]], "relaxed_in": "r²SCAN", "starting_structure": "a guess, made by putting other elements into another crystal's structure, and relaxing or resizing it with learned potentials"}, "values": {"electronic_permittivity": 4.87, "refractive_index": 2.21, "principal_refractive_indices": [2.003, 2.162, 2.434], "birefringence": 0.431, "reflectance_below_the_gap": 0.142, "electronic_polarisability_Å3_per_formula_unit": 7.32, "electronic_permittivity_tensor": [[4.68, 0, -0.08], [0, 4.01, 0], [-0.08, 0, 5.92]], "born_charges_e": [{"site": "Mo", "mean": 7.6, "tensor": [[7.3, -0.49, -0.16], [0.32, 5.64, 0.49], [-0.18, -1.37, 9.85]]}, {"site": "O1", "mean": -2.16, "tensor": [[-3.28, 1.89, -0.09], [1.65, -2.08, 0.07], [-0.03, -0.04, -1.12]]}, {"site": "O2", "mean": -3.26, "tensor": [[-0.9, 0.06, 0.16], [0.04, -1.26, -0.99], [0.15, -1.8, -7.61]]}, {"site": "O3", "mean": -2.18, "tensor": [[-3.12, -2.17, 0.08], [-1.74, -2.3, 0.08], [0.05, 0.01, -1.12]]}]}, "measured": ["Measured on MoO3 (Pnma): electronic permittivity 5 (300 K, average over directions).", "Measured on MoO3 (Pnma): electronic permittivity 5.7.", "Measured on MoO3 (Pnma): refractive index 2.3."], "ground_state": {"method": "r²SCAN", "program": "dft", "energy_above_hull_meV_per_atom": 0, "magnetic_order": "none"}, "notes_on_the_results": {"notes": ["The field's k-mesh was a little too coarse. So HSE06's response is corrected by two thirds of the change that r²SCAN shows from that mesh to a converged one, since HSE06's electronic permittivity changed by about that share in our tests. Uncorrected, the mean electronic permittivity is 4.82."]}, "run_times": {"this_property": ["HSE06 single point (16 atoms, 24 k-points): 12 s on 16 vCPUs (AMD EPYC).", "HSE06 DFPT permittivity and Born charges with their ground state (16 atoms, 24 k-points): 12 min on 16 vCPUs (AMD EPYC).", "r²SCAN DFPT permittivity and Born charges with their ground state (16 atoms, 24 k-points): 43 s on 16 vCPUs (AMD EPYC).", "r²SCAN DFPT permittivity and Born charges with their ground state (16 atoms, 72 k-points, further k-points of its own for the field's response): 22 s on 16 vCPUs (AMD EPYC).", "Together these used 3.6 vCPU-hours."]}}